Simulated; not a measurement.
{"formula": "RuSe2", "space_group": "Pa-3", "property": "refractive index and optical absorption", "method": {"name": "r²SCAN by independent particles, moved to HSE06's gap, without excitons, local fields, phonons or spin–orbit coupling", "program": "dft", "known_error": "In our tests on 54 crystals with direct gaps over 1.2 eV, it missed the refractive index measured below the gap by 3% on average, while Abbe numbers were about a quarter too high, and absorption near the edge was often only half the measured."}, "notes": ["The onsets share the error of HSE06's gap. In our tests on 13 compounds of Ru, Rh or Os without moments, to which it gave under 2.3 eV, HSE06's gap was always wider than the measured one, by 0.35 eV on average."], "caution": "Some of these results are doubtful; see the notes after them.", "values": {"refractive_index_at_long_wavelengths": 3.79, "electronic_permittivity": 14.4, "refractive_index_at_589_nm": 4.54, "abbe_number": null, "onset_of_direct_absorption_at_1_per_μm_eV": 1.84, "onset_above_band_gap_eV": 0.58, "onset_of_direct_absorption_at_10_per_μm_eV": 2.4, "direct_absorption_at_589_nm_per_μm": 1.8, "efficiency_of_an_ideal_solar_cell_0.5_μm_thick_by_direct_absorption_percent": 19.8}, "structure": {"cell": {"a": 5.971}, "sites": [["Ru", "4a", 0, 0, 0], ["Se", "8c", 0.3803, 0.3803, 0.3803]], "relaxed_in": "r²SCAN", "starting_structure": "a measured one from the Crystallography Open Database"}, "ground_state": {"method": "r²SCAN", "program": "dft", "energy_above_hull_meV_per_atom": 0, "magnetic_order": "none"}, "notes_on_the_results": {"notes": ["Every transition is moved up by 0.59 eV, which makes the least direct gap 1.40 eV, as in HSE06. The band gap in HSE06 is 1.26 eV, and without phonons nothing is absorbed between the two.", "The transition across r²SCAN's least direct gap, at Γ, is weak: its Kane energy 2|p|²/m is 0.29 eV, as a mean over polarisations. That is summed over the 3 transitions within about 0.03 eV of the lowest. The first transition at that point whose mean Kane energy is 1 eV or more lies 1.02 eV higher.", "Direct absorption that is under 1 per μm, but can still matter in a thick piece, begins at the least direct gap of 1.40 eV.", "Up to 8 eV, the mean ε₂, smoothed, has a peak of 29 at 3.6 eV.", "Light of 589 nm lies above the direct gap, so the index there is the real part of a complex one, which we haven't tested and which can change fast with the wavelength. The index rises by 0.7930 from 656 to 486 nm, for an Abbe number of 4.5, which doesn't count, since the crystal absorbs at or near those wavelengths.", "Sunlight (AM1.5G) offers 37.1 mA/cm² above the band gap of 1.26 eV, of which a film 500 nm thick on a mirror, with no reflection at its front, absorbs 22.6. With only the radiative loss of a perfect absorber with that gap, a film's efficiency would be 19.8%.", "The remaining notes are on the crystal's structure and ground state.", "At its size, the gap in r²SCAN is typically 20 to 40% too narrow, by our tests, and can be under half the real one."]}, "run_times": {"this_property": ["HSE06 single point (12 atoms, 5×5×5 k-mesh): 76 s on 16 vCPUs (Intel Xeon).", "r²SCAN single point with independent-particle optics, 2 runs (12 atoms, 250 k-points): 11 s (1 k-point for the optics, 37 empty bands) and 4.8 min (63 empty bands) on 4 vCPUs (AMD EPYC).", "Together these used 40 vCPU-minutes."]}}